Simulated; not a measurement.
{"formula": "Dy2NiAs2", "space_group": "P6_3/mmc", "property": "electric field gradients and quadrupole couplings", "method": {"name": "r²SCAN", "program": "our DFT code", "known_error": "In our tests on 74 crystals, 83 quadrupole couplings of various elements lay typically 10% from the measured ones, and within 25% four times in five, though small ones can be far off."}, "notes": ["The gradients are for atoms at rest. Vzz is the tensor's principal value of largest size. A coupling is the size of eQVzz/h, for the isotope's tabulated quadrupole moment Q (Stone, IAEA, INDC(NDS)-0833, 2021). A site's number counts its element's sites in the structure's order.", "The gradient at Ni is less sure than the known error says. In our repeats of gradients over 0.3 × 10²¹ V/m² that passed our other checks, our DFT code's and VASP's sizes differed by over a quarter at 17 of 48 sites of Ni and 12 of 44 of Ir, against 4% of all others.", "In our tests on five metals of lanthanides with 4f in the core, each relaxed in both codes, our DFT code's and VASP's gradients at atoms other than the lanthanide and Pt differed by up to a quarter, and small ones and their asymmetries by more.", "Any hyperfine field from the 4f moments of Dy is left out.", "The remaining notes are on the crystal's structure and ground state.", "Dy is calculated as trivalent, with its 4f electrons held in the core, so their moment and levels are left out. Its PAW file is pslibrary's, regenerated with an added f projector that was set by agreement with VASP."], "caution": "Some of these results are doubtful; see the notes after them.", "values": {"sites": {"Dy": {"Vzz_1e21_V_per_m2": null}, "Ni": {"Vzz_1e21_V_per_m2": 3.63, "asymmetry": 0.0, "isotope": "61Ni", "quadrupole_coupling_size_MHz": 14.2, "highest_NQR_line_MHz": 7.11}, "As1": {"Vzz_1e21_V_per_m2": 3.19, "asymmetry": 0.0, "Vzz_axis": "along c", "isotope": "75As", "quadrupole_coupling_size_MHz": 24.0, "highest_NQR_line_MHz": 12.0}, "As2": {"Vzz_1e21_V_per_m2": -4.31, "asymmetry": 0.0, "Vzz_axis": "along c", "isotope": "75As", "quadrupole_coupling_size_MHz": 32.4, "highest_NQR_line_MHz": 16.2}}}, "structure": {"cell": {"a": 4.073, "c": 14.223}, "sites": [["Dy", "4f", "1/3", "2/3", 0.6175], ["Ni", "2b", 0, 0, 0.25], ["As", "2a", 0, 0, 0], ["As", "2c", "1/3", "2/3", 0.25]], "relaxed_in": "r²SCAN", "starting_structure": "a calculated one from the Materials Project"}, "ground_state": {"method": "r²SCAN", "program": "our DFT code", "energy_above_hull_meV_per_atom": 27, "magnetic_order_without_4f_moments": "none"}, "notes_on_the_results": {"notes": ["In 10²¹ V/m², Vzz comes out as −1.47 (asymmetry 0.00) at Dy. That isn't given as a value, since the 4f electrons are frozen as a round shell, which leaves out their own gradient.", "By Löwdin's projections, As1's p orbital along the axis of Vzz holds 1.32 electrons, and the two across it 1.35 each on average; As2's p orbital along the axis of Vzz holds 1.41 electrons, and the two across it 1.31 each on average. These counts move charge from anions to cations, so they compare only between sites with like neighbours, and to about 0.03 electron. In our tests an imbalance of under 0.2 electron followed the gradient poorly.", "At Ni, a coarser mesh of k-points may change the gradient by up to a quarter, or by 0.04 × 10²¹ V/m² where it is small."]}, "run_times": {"this_property": ["Our DFT code, r²SCAN single point with electric field gradients, 2 runs (10 atoms): 13 s (1,280 k-points) and 19 s (2,400 k-points) on 16 vCPUs (AMD EPYC).", "Our DFT code, r²SCAN single point (10 atoms, 576 k-points): 39 s on 4 vCPUs (AMD EPYC).", "Together these used 11 vCPU-minutes."]}}